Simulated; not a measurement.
{"material": "amorphous SiO₂/largely crystalline HfO₂ with an oxide layer of 75% Yb and 25% Ta", "family": "dipole layers between amorphous silica and largely crystalline hafnia", "design": {"dopant": "Yb", "codopant": "Ta", "share": 25}, "added_cations_1e14_per_cm2": {"Ta": 1.81, "Yb": 5.44}, "method": "Learned potentials made this structure. NEP89 quenched the two films, and PET-MAD relaxed them, and then, with every mass set to 25 u, melted the middle of the stack at 5000 K, held it at 3200 K for 4.5 ps, cooled it to 1400 K in 9 ps and then to 100 K, and relaxed it. r²SCAN in VASP at 420 eV (PAW, Γ point, dipole correction) then relaxed it for up to 12 steps, towards 0.12 eV/Å. Atoms tagged 0 stayed where the potentials put them, and those tagged 2 moved as one body. A threshold shift is the vacuum step of a blank, which is the same stack with a layer of HfO₂, less this stack's. The learned potential is poor for open 4f shells, so it melted Lu in place of Yb, and only the DFT relaxation tells the two apart. There Yb is trivalent, with its 4f electrons held in the core, so their levels are left out of the gap. Our DFT code has no PAW file of Eu, Gd or Yb with 4f in the core, so VASP calculated these cells. The undoped ones are our DFT code's.", "check_against_measurements": "This method missed its check: for six elements, differences between mean shifts were 0.32 V off, where 0.25 was allowed and predicting no change gives 0.44. That supports a large change's direction, and not its size. The other quantities are unchecked. No measured shift was compared for Yb.", "limits": "There is no silicon channel, gate metal or fixed charge, and the layer was put at the interface by hand. The potentials have no explicit long-range electrostatics. PET-MAD's energies favour large dipoles more than r²SCAN's do, so it probably exaggerates differences between layers. The slab's free faces can set its gap. The melt's height is fixed by an assumed volume for each oxide, which the added thickness mostly repeats.", "note": "This is one small glass. Its step scatters from glass to glass by 0.6 to 1.2 V, depending on the layer, so only the mean of many is a prediction. A state's shares are of its weight inside VASP's PAW spheres, and another division would give other shares.", "zero_of_the_shifts": "The blank only adds HfO₂ to HfO₂, which should shift nothing, yet its vacuum step lies 0.26 ± 0.05 V from that of the stack with no layer, for an unknown cause. So the zero of these shifts is unsure by about that much, and those from the blank were mostly more negative than the measured ones.", "threshold_shift_of_all_cells_V": {"mean": 0.003, "standard_error": 0.075, "cells": 128, "mean_from_the_stack_with_no_layer": 0.268}, "r2SCAN": {"vacuum_step_hafnia_less_silica_eV": -1.022, "slab_gap_eV": 4.176, "highest_filled_state_shares": {"Si": 0.01, "O": 0.95, "Hf": 0.03, "Yb": 0.02, "Ta": 0.0}, "lowest_empty_state_shares": {"Si": 0.0, "O": 0.15, "Hf": 0.81, "Yb": 0.01, "Ta": 0.04}, "threshold_shift_V": -0.844, "largest_force_left_eV_per_angstrom": 0.09, "dopants": {"Ta": {"effective_coordination_number": 4.44, "oxygen_bond_angstrom": 1.908, "share_of_its_oxygens_on_Si": 0.2, "share_of_its_oxygens_on_Hf": 0.5}, "Yb": {"effective_coordination_number": 5.37, "oxygen_bond_angstrom": 2.205, "share_of_its_oxygens_on_Si": 0.48, "share_of_its_oxygens_on_Hf": 0.52}}, "Si_O_Si_bridges": 41, "oxygens_on_one_Si": 14, "O_O_bonds": 0}, "structure_from_the_learned_potentials": {"cell_angstrom": [10.5, 10.5, 29.0], "elements": "Si O O O O Si O Si O O O O O O O O Si O O O O Si Si O Si Si Si Si O O O O O O O O O Si O O O Si Si O O O Si O Si Si Si Si O O Si O O O O O O O Si Si O O Si Si O Si O O O O O O O Hf O O O O O O Hf Hf Hf Hf Hf Hf Hf O O Hf Hf Hf Hf Hf Hf Hf Hf Hf Hf O O O O O Hf O O O Hf O O Hf O O O O O O O O O O O O O Hf O O Hf O O O O O Hf O O O O O O O O O Yb O O Yb Ta Yb Yb O O Ta O O O Yb Yb O O O", "tags": "0000011001100101111111111000100010000001101111100111010010010100111111102211121211121211122221211111122122122111212211122212221222112222111221121111111111111111111111", "positions_angstrom": [[9.438, 1.567, 7.223], [3.667, 6.087, 7.382], [10.252, 8.343, 5.602], [7.912, 2.169, 7.376], [0.241, 3.894, 8.504], [0.64, 0.218, 12.764], [5.64, 2.772, 16.438], [0.986, 3.529, 7.131], [6.335, 0.138, 7.137], [5.024, 5.502, 11.939], [3.989, 0.866, 10.357], [3.45, 8.221, 8.906], [4.907, 9.695, 5.246], [1.458, 1.963, 10.55], [9.073, 8.654, 8.102], [0.96, 6.608, 12.396], [1.476, 6.971, 10.892], [6.405, 10.148, 10.268], [1.551, 5.859, 9.703], [0.824, 1.539, 13.71], [10.202, 0.373, 11.424], [4.67, 6.822, 11.047], [6.969, 8.968, 11.221], [3.077, 7.298, 11.317], [0.072, 5.214, 9.39], [6.342, 1.71, 7.493], [2.511, 9.424, 8.316], [1.383, 8.343, 5.806], [7.386, 9.418, 12.683], [2.467, 2.821, 7.253], [5.47, 8.047, 7.186], [5.261, 2.635, 6.676], [7.011, 3.634, 18.34], [9.355, 0.16, 6.442], [1.267, 4.969, 6.457], [10.402, 2.577, 6.367], [9.43, 6.233, 8.842], [3.481, 10.419, 5.657], [10.253, 1.352, 8.617], [1.84, 10.19, 9.52], [5.124, 6.502, 9.513], [2.72, 5.62, 6.136], [2.001, 2.225, 14.665], [0.427, 9.535, 13.828], [5.987, 1.888, 9.09], [5.631, 8.006, 11.593], [6.823, 3.831, 16.695], [7.583, 8.795, 5.857], [6.082, 9.27, 6.322], [5.626, 1.086, 10.475], [2.458, 0.664, 10.661], [9.359, 7.775, 9.436], [2.229, 6.995, 5.372], [9.246, 2.606, 10.848], [9.071, 9.065, 6.513], [2.196, 9.582, 5.087], [10.084, 4.936, 10.876], [1.453, 8.596, 7.412], [3.56, 4.339, 5.469], [8.107, 8.085, 10.424], [3.37, 10.364, 7.298], [0.299, 7.98, 10.28], [4.518, 7.212, 8.195], [3.714, 2.834, 6.156], [8.139, 8.782, 15.391], [7.08, 6.302, 13.458], [9.059, 4.006, 11.68], [6.442, 5.036, 12.628], [2.267, 9.343, 15.779], [10.362, 1.584, 10.276], [5.851, 1.681, 11.934], [3.457, 1.497, 5.226], [0.242, 9.802, 21.886], [3.747, 2.028, 22.094], [9.591, 4.196, 13.204], [0.27, 0.911, 18.122], [8.989, 0.743, 19.817], [7.245, 0.555, 23.475], [5.4, 3.362, 20.26], [7.241, 9.801, 21.888], [6.394, 3.873, 13.748], [5.466, 5.868, 19.988], [5.418, 0.716, 19.991], [5.493, 6.962, 23.906], [7.279, 4.96, 19.876], [3.745, 0.554, 23.474], [9.051, 2.145, 18.183], [4.155, 9.828, 16.211], [1.948, 2.202, 18.371], [1.994, 8.393, 22.371], [8.994, 3.146, 22.39], [8.992, 4.52, 23.86], [1.995, 1.705, 23.91], [9.12, 7.408, 18.716], [5.494, 8.392, 22.371], [1.99, 7.328, 18.622], [0.258, 10.102, 19.742], [5.347, 2.205, 18.525], [7.222, 10.175, 19.81], [3.724, 4.805, 19.784], [3.776, 10.015, 19.709], [7.243, 5.812, 23.485], [3.743, 5.812, 23.485], [5.538, 8.698, 20.084], [8.993, 6.961, 23.906], [5.492, 9.766, 23.838], [9.093, 5.984, 20.195], [1.992, 4.52, 23.86], [5.495, 3.144, 22.391], [0.279, 8.814, 18.109], [7.436, 6.417, 18.402], [1.983, 8.66, 20.202], [0.243, 5.811, 23.484], [3.601, 6.185, 18.199], [3.742, 4.552, 21.906], [0.244, 0.555, 23.474], [5.725, 8.646, 16.598], [2.294, 6.558, 14.659], [9.09, 8.703, 20.273], [0.243, 4.553, 21.904], [5.493, 4.52, 23.859], [7.244, 4.554, 21.905], [7.74, 9.029, 18.182], [0.244, 2.03, 22.095], [8.996, 9.765, 23.839], [1.992, 6.961, 23.904], [7.07, 1.011, 18.131], [3.744, 7.276, 22.089], [0.243, 7.275, 22.087], [8.994, 8.391, 22.371], [8.965, 3.423, 20.081], [1.97, 5.936, 20.105], [1.996, 3.144, 22.391], [8.995, 1.704, 23.912], [7.243, 7.275, 22.088], [7.246, 2.03, 22.096], [3.912, 0.786, 17.848], [8.347, 3.334, 16.299], [0.234, 4.736, 19.778], [5.497, 1.705, 23.913], [1.995, 9.767, 23.839], [1.913, 3.38, 20.192], [8.941, 0.696, 16.433], [3.739, 9.8, 21.886], [0.256, 6.245, 18.26], [1.637, 1.75, 16.194], [7.529, 4.53, 11.509], [3.563, 8.766, 18.1], [2.417, 8.476, 13.799], [3.635, 3.377, 18.299], [2.163, 10.4, 12.105], [5.523, 1.963, 14.012], [0.97, 5.486, 14.018], [5.46, 7.32, 18.326], [6.422, 8.259, 14.098], [6.655, 5.318, 16.167], [4.379, 8.963, 14.299], [7.427, 10.041, 16.495], [0.251, 3.405, 18.186], [2.082, 0.707, 19.804], [3.482, 1.718, 14.318], [8.318, 5.023, 14.817], [0.418, 10.33, 16.135], [6.03, 0.329, 15.406], [10.16, 5.991, 15.163], [1.771, 3.82, 14.442]]}, "structure_after_r2SCAN": {"cell_angstrom": [10.5, 10.5, 29.0], "elements": "Si O O O O Si O Si O O O O O O O O Si O O O O Si Si O Si Si Si Si O O O O O O O O O Si O O O Si Si O O O Si O Si Si Si Si O O Si O O O O O O O Si Si O O Si Si O Si O O O O O O O Hf O O O O O O Hf Hf Hf Hf Hf Hf Hf O O Hf Hf Hf Hf Hf Hf Hf Hf Hf Hf O O O O O Hf O O O Hf O O Hf O O O O O O O O O O O O O Hf O O Hf O O O O O Hf O O O O O O O O O Yb O O Yb Ta Yb Yb O O Ta O O O Yb Yb O O O", "tags": "0000011001100101111111111000100010000001101111100111010010010100111111102211121211121211122221211111122122122111212211122212221222112222111221121111111111111111111111", "positions_angstrom": [[9.438, 1.567, 7.223], [3.667, 6.087, 7.382], [10.252, 8.343, 5.602], [7.912, 2.169, 7.376], [0.241, 3.894, 8.504], [0.508, 0.063, 12.642], [5.512, 2.623, 16.121], [0.986, 3.529, 7.131], [6.335, 0.138, 7.137], [4.991, 5.45, 11.879], [3.959, 0.792, 10.39], [3.45, 8.221, 8.906], [4.907, 9.695, 5.246], [1.42, 1.914, 10.608], [9.073, 8.654, 8.102], [0.978, 6.577, 12.357], [1.484, 6.947, 10.849], [6.365, 10.102, 10.195], [1.551, 5.835, 9.671], [0.685, 1.399, 13.56], [10.107, 0.254, 11.291], [4.671, 6.79, 11.014], [6.963, 8.957, 11.168], [3.083, 7.266, 11.275], [0.061, 5.205, 9.382], [6.342, 1.71, 7.493], [2.511, 9.424, 8.316], [1.383, 8.343, 5.806], [7.357, 9.422, 12.626], [2.467, 2.821, 7.253], [5.47, 8.047, 7.186], [5.261, 2.635, 6.676], [6.662, 3.579, 18.093], [9.355, 0.16, 6.442], [1.267, 4.969, 6.457], [10.402, 2.577, 6.367], [9.43, 6.233, 8.842], [3.481, 10.419, 5.657], [10.253, 1.352, 8.617], [1.806, 10.2, 9.481], [5.139, 6.481, 9.486], [2.72, 5.62, 6.136], [1.887, 2.083, 14.481], [0.267, 9.369, 13.676], [5.933, 1.874, 9.067], [5.644, 7.966, 11.551], [6.603, 3.758, 16.461], [7.583, 8.795, 5.857], [6.082, 9.27, 6.322], [5.595, 1.041, 10.43], [2.422, 0.612, 10.67], [9.364, 7.773, 9.427], [2.229, 6.995, 5.372], [9.224, 2.561, 10.835], [9.071, 9.065, 6.513], [2.196, 9.582, 5.087], [10.091, 4.893, 10.865], [1.453, 8.596, 7.412], [3.56, 4.339, 5.469], [8.111, 8.076, 10.402], [3.37, 10.364, 7.298], [0.313, 7.966, 10.259], [4.518, 7.212, 8.195], [3.714, 2.834, 6.156], [8.115, 8.656, 15.226], [7.07, 6.257, 13.328], [9.015, 3.973, 11.619], [6.432, 4.98, 12.515], [2.145, 9.252, 15.547], [10.334, 1.54, 10.262], [5.872, 1.669, 11.855], [3.457, 1.497, 5.226], [0.091, 9.623, 21.547], [3.596, 1.849, 21.756], [9.494, 4.174, 13.157], [0.104, 0.775, 17.866], [8.851, 0.585, 19.538], [7.094, 0.377, 23.136], [5.169, 3.149, 19.978], [7.09, 9.622, 21.549], [6.42, 3.811, 13.621], [5.326, 5.683, 19.662], [5.275, 0.54, 19.695], [5.342, 6.784, 23.567], [7.168, 4.859, 19.574], [3.594, 0.375, 23.135], [8.936, 2.006, 17.916], [4.042, 9.649, 15.97], [1.792, 2.039, 18.084], [1.842, 8.214, 22.032], [8.843, 2.967, 22.052], [8.841, 4.341, 23.521], [1.844, 1.527, 23.571], [9.005, 7.277, 18.413], [5.343, 8.214, 22.032], [1.872, 7.138, 18.309], [0.118, 9.945, 19.439], [5.188, 2.031, 18.25], [7.079, 10.042, 19.521], [3.591, 4.611, 19.465], [3.656, 9.817, 19.39], [7.092, 5.633, 23.146], [3.592, 5.634, 23.146], [5.402, 8.525, 19.751], [8.842, 6.782, 23.567], [5.341, 9.588, 23.499], [8.983, 5.843, 19.882], [1.84, 4.341, 23.52], [5.344, 2.965, 22.052], [0.134, 8.682, 17.784], [7.332, 6.304, 18.108], [1.844, 8.474, 19.872], [0.092, 5.633, 23.145], [3.452, 5.974, 17.883], [3.59, 4.373, 21.566], [0.093, 0.377, 23.135], [5.653, 8.495, 16.318], [2.239, 6.432, 14.621], [8.971, 8.541, 19.964], [0.091, 4.375, 21.565], [5.342, 4.342, 23.52], [7.093, 4.375, 21.566], [7.644, 8.93, 17.915], [0.093, 1.852, 21.756], [8.845, 9.586, 23.5], [1.841, 6.783, 23.565], [6.952, 0.913, 17.862], [3.593, 7.097, 21.75], [0.092, 7.096, 21.748], [8.843, 8.212, 22.032], [8.785, 3.289, 19.71], [1.841, 5.757, 19.784], [1.844, 2.966, 22.052], [8.844, 1.526, 23.574], [7.092, 7.096, 21.749], [7.094, 1.851, 21.757], [3.844, 0.57, 17.547], [8.18, 3.32, 16.175], [0.109, 4.598, 19.455], [5.345, 1.526, 23.574], [1.844, 9.588, 23.5], [1.758, 3.21, 19.884], [8.821, 0.645, 16.145], [3.588, 9.622, 21.547], [0.131, 6.102, 17.968], [1.538, 1.575, 15.992], [7.5, 4.509, 11.366], [3.451, 8.552, 17.784], [2.292, 8.318, 13.629], [3.481, 3.176, 17.991], [2.058, 10.247, 12.04], [5.43, 1.924, 13.908], [0.899, 5.389, 13.956], [5.312, 7.099, 17.977], [6.322, 8.196, 13.955], [6.408, 5.254, 15.957], [4.251, 8.781, 14.083], [7.334, 9.953, 16.252], [0.125, 3.262, 17.884], [1.963, 0.505, 19.455], [3.366, 1.607, 14.081], [8.234, 5.018, 14.741], [0.252, 10.126, 15.903], [5.908, 0.151, 15.132], [10.091, 5.932, 15.1], [1.66, 3.686, 14.301]]}, "run_times": ["melt and quench of 2 cells with the learned potential PET-MAD, 64 runs (166 atoms): 2,061 to 5,567 s each on 4 vCPUs (AMD EPYC, Intel Xeon).", "r²SCAN relaxation in VASP, 128 runs (166 atoms): 935 to 7,889 s each on 16 vCPUs (AMD EPYC, Intel Xeon).", "HSE06 single point in VASP, 4 runs (166 atoms): 1,552 to 1,945 s each on 16 vCPUs (AMD EPYC)."]}